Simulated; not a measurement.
{"formula": "Ag2SnAsSe4", "space_group": "P1", "property": "relaxed structure and formation energy", "method": {"name": "r²SCAN", "program": "dft", "known_error": "On compounds other than oxides and halides in our tests, it missed measured formation enthalpies by 0.06 eV per atom and volumes by 1.6% on average. Its competing phases and elements may have used any of our builds. Put on one zero, their energies agreed within 0.13 meV per atom in nine of ten, but about one magnetic run in fifty ended in another state."}, "notes": ["A learned potential took the relaxation's first steps, and DFT finished it. No distortion of lower symmetry was looked for, except any that an order of spins or orbitals brings, so the crystal may be unstable against one.", "The values with spin–orbit coupling rest on a further run, with no atom moved. All the others leave it out.", "The hull is built from a list of measured and predicted phases of these elements, in the same method. Most of those were relaxed by a learned potential and then loosely by DFT, which in a few left the potential's cell as it was.", "In our tests the cohesive energies of 22 transition metals missed by 0.4 eV per atom on average, and a compound carries its elements' errors in proportion.", "The states at the Fermi level are averaged over about 0.1 eV.", "A label such as Ag1 counts that element's sites, in the structure's order.", "Our list of phases has no other structure of this formula, so none was compared."], "structure": {"cell": {"a": 4.147, "b": 6.857, "c": 6.964, "alpha": 81.52, "beta": 88.79, "gamma": 73.2}, "sites": [["Ag", "1a", 0, 0, 0], ["Ag", "1a", 0.2233, 0.5335, 0.7403], ["Sn", "1a", 0.7136, 0.5044, 0.2317], ["As", "1a", 0.5267, 0.0146, 0.5087], ["Se", "1a", 0.0267, 0.7771, 0.3756], ["Se", "1a", 0.284, 0.2805, 0.084], ["Se", "1a", 0.621, 0.8069, 0.835], ["Se", "1a", 0.7741, 0.2759, 0.5939]], "relaxed_in": "r²SCAN", "before_relaxation": {"source": "a calculated one from the Alexandria database", "space_group": "P1", "cell": {"a": 4.134, "b": 6.949, "c": 6.99, "alpha": 81.01, "beta": 89.07, "gamma": 72.82}, "sites": [["Ag", "1a", 0, 0, 0], ["Ag", "1a", 0.2269, 0.5328, 0.7405], ["Sn", "1a", 0.715, 0.5061, 0.2311], ["As", "1a", 0.5139, 0.0188, 0.5036], ["Se", "1a", 0.0345, 0.7772, 0.3788], ["Se", "1a", 0.2966, 0.2749, 0.0846], ["Se", "1a", 0.6227, 0.8051, 0.8362], ["Se", "1a", 0.7811, 0.2713, 0.5966]]}}, "values": {"formation_energy_eV_per_atom": -0.196, "energy_above_hull_meV_per_atom": 54, "cohesive_energy_eV_per_atom": 2.94, "band_gap_eV": 0.0, "states_at_fermi_level_per_eV_per_atom": 0.46, "unenhanced_sommerfeld_coefficient_mJ_per_K2_per_mol_of_atoms": 1.09, "density_g_per_cm3": 6.43, "volume_Å3_per_atom": 23.43, "magnetic_order": "none", "formation_energy_with_spin_orbit_eV_per_atom": -0.192, "band_gap_with_spin_orbit_eV": 0.0, "states_at_fermi_level_with_spin_orbit_per_eV_per_atom": 0.46, "dimensions_of_bonding": 3, "is_polar": true, "nearest_neighbours_Å": {"As–Se": 2.45, "Ag–Se": 2.66, "Sn–Se": 2.7}, "neighbours": {"Ag1 and Ag2": "6 Se at 2.66 to 3.18 Å [AgSe₆ octahedron, uneven bonds, angles 76 to 104°]", "Sn": "6 Se at 2.70 to 3.16 Å [SnSe₆ octahedron, uneven bonds, angles 84 to 98°]", "As": "3 Se (1 at 2.45, 1 at 2.47 and 1 at 2.49 Å) [AsSe₃ trigonal pyramid]", "Se1": "1 As at 2.49 Å, 2 Ag at 2.82 Å and 2 Sn at 2.86 and 3.16 Å", "Se2": "3 Ag (1 at 2.66, 1 at 2.71 and 1 at 3.13 Å) and 2 Sn at 2.70 and 2.95 Å", "Se3": "1 As at 2.47 Å, 4 Ag at 2.70 to 2.98 Å and 1 Sn at 3.16 Å", "Se4": "1 As at 2.45 Å, 3 Ag (1 at 2.73, 1 at 3.16 and 1 at 3.18 Å) and 1 Sn at 2.74 Å"}, "shortest_distances_of_other_pairs_Å": {"Ag–Ag": 3.78, "Ag–Sn": 3.89}, "lowest_mixture_of_other_formulas": [{"formula": "AgAsSe2", "space_group": "R-3", "share_of_atoms": 0.333, "formation_energy_eV_per_atom": -0.152, "structure_is_by_analogy": true}, {"formula": "SnSe2", "space_group": "P-3m1", "share_of_atoms": 0.312, "formation_energy_eV_per_atom": -0.426, "structure_is_from": "the Materials Project"}, {"formula": "Ag8SnSe6", "space_group": "Pmn2_1", "share_of_atoms": 0.312, "formation_energy_eV_per_atom": -0.212, "structure_is_from": "the Materials Project"}, {"formula": "As", "share_of_atoms": 0.042}], "energy_above_that_mixture_meV_per_atom": 54}, "notes_on_the_results": {"notes": ["Through its 6 Se, Ag1 shares edges with 5 Ag, 3 Sn and 1 As, and corners with 3 Ag (Ag–Se–Ag 166 to 167°), 3 Sn and 2 As. Through its 6 Se, Ag2 shares edges with 5 Ag, 4 Sn and 1 As, and corners with 3 Ag (Ag–Se–Ag 166 to 167°) and 3 As. Through its 6 Se, Sn shares edges with 7 Ag and 2 Sn, and corners with 3 Ag and 4 As. Through its 3 Se, As shares edges with 2 Ag, and corners with 5 Ag and 4 Sn.", "The formation energy is relative to fcc Ag, grey Sn, black As (not its usual form) and trigonal Se.", "No lower state came from starting with parallel or opposed spins."]}, "run_times": {"relaxation_and_ground_state": ["The learned potential PET-MAD, first guess at the structure, which DFT may not use (8 atoms): 11 s on 4 vCPUs (Intel Xeon).", "r²SCAN single point, 4 runs (8 atoms): from 25 s (192 k-points, light settings) to 33 s (60 k-points, spin-polarised) on 4 vCPUs (AMD EPYC), summing to 1.9 min.", "r²SCAN single point, 9 runs: from 13 s (8 atoms, 180 k-points, spin-polarised, light settings) to 26 s (8 atoms, 504 k-points) on 16 vCPUs (AMD EPYC), summing to 3.1 min.", "r²SCAN relaxation (8 atoms, 216 k-points, 7 steps): 29 s on 16 vCPUs (AMD EPYC).", "r²SCAN single point with band energies (8 atoms, 288 k-points, bands at 658 k-points): 36 s on 16 vCPUs (AMD EPYC).", "r²SCAN single point with density of states (8 atoms, 112 k-points, 896-point k-mesh for the density of states): 21 s on 16 vCPUs (AMD EPYC).", "r²SCAN+SOC single point with density of states (8 atoms, 112 k-points, 896-point k-mesh for the density of states): 85 s on 16 vCPUs (AMD EPYC).", "Together these used 1.7 vCPU-hours."]}}